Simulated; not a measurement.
{"formula": "KNiAsF6", "space_group": "P3", "property": "magnetic ordering temperature, exchange couplings and magnons", "method": {"name": "r²SCAN+U (U = 2.4 eV on Ni) fit to collinear orders' energies, with a classical Monte Carlo", "program": "The DFT code and UppASD 6.0.2", "known_error": "On oxides and fluorides with a U it was mostly too low, and came within a quarter of the measured ordering temperature for 7 of 9 in our first test but only 1 of 11 in a second, where it gave 0.1 to 2 times the measured one, and it was far too high for a ferromagnetic iodide."}, "notes": ["These values belong to the calculated collinear order, which may well not be the real one, and another order would have others.", "The couplings are from the energies of collinear orders, with the relaxed crystal held. 14 runs were made, in cells of up to 36 atoms. The k-meshes have 16 to 48 points.", "The model leaves out anisotropy, which can hold a collinear order against a small gain.", "The Curie–Weiss temperature is much rougher than an ordering temperature, and can have the wrong sign where couplings compete.", "A coupling's neighbours are the number of such pairs that an atom of its first site has, on average.", "With the same couplings, quantum spins S would have mean-field and Curie–Weiss temperatures (S + 1)/S times as large as these classical ones.", "With a U the couplings and magnons may still be too strong. Classical spins order too low, which can hide that in the temperature.", "The remaining notes are on the crystal's structure and ground state.", "In our tests on five chlorides and bromides, the gap in r²SCAN with a U was up to 1.5 eV too narrow. We have tested no fluoride, whose gap may be several eV too narrow.", "r²SCAN+U can choose the wrong magnetic order, or give one to a crystal that really has none."], "caution": "Some of these results are doubtful; see the notes after them.", "structure": {"cell": {"a": 5.524, "c": 5.307}, "sites": [["K", "1a", 0, 0, 0], ["Ni", "1b", "1/3", "2/3", 0.4709], ["As", "1c", "2/3", "1/3", 0.4919], ["F", "3d", 0.0481, 0.3434, 0.6494], ["F", "3d", 0.4337, 0.3963, 0.2695]], "relaxed_in": "r²SCAN+U (U = 2.4 eV on Ni)", "starting_structure": "a calculated one from the Alexandria database"}, "values": {"curie_temperature_K": null, "mean_field_temperature_K": null, "curie_weiss_temperature_K": -0.56, "model_keeps_the_order": false, "magnon_bandwidth_meV": null, "mean_spins_with_what_they_induce_μB": {"Ni": 2.0}, "chief_couplings": [{"pair": "Ni–Ni", "distance_Å": 5.52, "neighbours": 6, "J_meV": -0.02}, {"pair": "Ni–Ni", "distance_Å": 7.66, "neighbours": 6, "J_meV": 0.0}]}, "ground_state": {"method": "r²SCAN+U", "program": "dft", "energy_above_hull_meV_per_atom": 139, "magnetic_order": "ferromagnetic", "kind_of_order_is_decided_in_this_method": false}, "notes_on_the_results": {"notes": ["They are fitted to E = −Σ J e·e over pairs of unit vectors, so a positive J favours parallel spins. There are 4 couplings, out to 7.7 Å, which take in those of longer bonds. Of the couplings, 2 are too small to tell from none, and taken as none. The fit misses the energies by 0.00 meV per spin, where those energies span 0.10 meV per spin. One of the orders lies 0.10 meV per spin below the calculated order.", "All of one atom's couplings add up to: Ni −0.14 meV.", "Cooled in UppASD, the model ends in a spiral with a period of about 8.0 Å, 0.11 meV per spin below this order. In that state the Ni–Ni pairs at 5.52 Å that are parallel in this order have a mean cosine of −0.50, and the Ni–Ni pairs at 7.66 Å that are parallel in this order have a mean cosine of −1.00.", "In a classical Monte Carlo (UppASD) the cooled state orders at 0.12 K, against 0.29 K in mean field. Since that state isn't the collinear order that was calculated, neither of its temperatures is given as a value.", "The remaining notes are on the crystal's structure and ground state.", "The magnetic order is undecided, since the lowest states are too close to rank with confidence.", "The gap depends on the order: in r²SCAN+U and on the same k-points, another state, with opposed spins and no net moment, has a gap that is 0.09 eV wider."]}, "run_times": {"this_property": ["r²SCAN+U single point, 2 runs (18 atoms, 48 k-points, spin-polarised): 21 to 53 s each on 4 vCPUs (Intel Xeon).", "r²SCAN+U single point, 12 runs (spin-polarised): from 13 s (36 atoms, 24 k-points) to 36 s (36 atoms, 18 k-points) on 16 vCPUs, summing to 4.7 min.", "UppASD, classical Heisenberg Monte Carlo temperature scan with the model's ground state (1 spin and 6 couplings per cell, supercells of some thousands of spins): 31 s on 16 vCPUs (AMD EPYC).", "Together these used 88 vCPU-minutes."]}}